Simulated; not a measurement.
{"film": "amorphous Ga–Zn oxide (Ga:Zn = 2:1)", "defect": "an oxygen vacancy", "method": "Plane-wave PAW DFT in VASP 6.6.1, with the potentials In_d, Ga_d_GW, Zn, O and H, at 450 eV, in a periodic amorphous cell of about 72 metal atoms, made self-consistent at the one k-point (¼, ¼, ¼). Each run begins with a rough one in PBEsol, which in a charged cell gives a BRMIX warning, as it starts from neutral atoms. Every run is a single point at a structure that r²SCAN relaxed in our DFT code, in a cell that a learned potential had quenched. A defect's structure is a minimum from a search about one site. It needn't be the lowest there, nor its charge the stable one. The cell has one defect for about 100 O, and a uniform background cancels any charge. Its O are matched to the perfect film's by the least movement, which also names any vacant site, and a distance from the defect is from the nearest of that site and its H. r²SCAN and LAK are meta-GGAs, and HSE06 is a screened hybrid. A hyperfine coupling, as ESR or ENDOR sees it, is between the cell's one unpaired electron and a nucleus, with the atoms at rest, scalar relativity and no spin–orbit coupling. It has an isotropic (Fermi contact) part and a dipolar one, and its principal values include both. The core's polarisation is included for O, and left out for the metals. The nuclear g-factors are 5.586 for ¹H, −0.758 for ¹⁷O, 1.231 for ¹¹⁵In, 1.344 for ⁶⁹Ga and 0.350 for ⁶⁷Zn, from PySCF's table. An atom's spin is that within its own sphere, so the atoms' spins add up to less than one, and H's small sphere holds only about 37% of a neutral H atom's. The spread is the share of the atoms over which the spin lies, by the participation ratio of their spins' sizes. The pattern's standard deviation is that in field of all the ESR lines together, resolved splittings included, from the couplings of all the cell's In, Ga and H, taken as those isotopes, over all directions, at a g of 2 and in a much greater field. It isn't one line's width, and where one nucleus gives most of it, ESR may see separate lines. In, Ga and Zn count as bonded to O within 2.65, 2.35 and 2.5 Å, and to H within 2.45, 2.2 and 2.25, and H to O within 1.3.", "film's_making": "The film is modelled by 8 cubic, periodic and stoichiometric cells of 168 atoms, with no surface and no hydrogen of their own. A learned potential cooled each from a melt, at 10 K/ps from 1,900 to 700 K, at no pressure. r²SCAN relaxed the cells to zero pressure, though a cube keeps a shear stress of about 1 GPa, and aged them: it put a vacancy (neutral, and +2) or a proton at each O, or a hydride beside each metal atom, relaxed, undid that and relaxed again, and kept any form that was over 0.04 eV lower with no O–O or metal–metal bond. A wider search can still find lower ones. A sputtered or ALD film isn't made so, and its structure may differ.", "known_errors": "Such a form is almost never the stable one, and many sites have none. Of about 2,100, 99% lay over the mean of the two neighbouring charges in HSE06, and a neutral H atom by 1.7 to 3.2 eV. In eight small radicals in r²SCAN, each element's largest principal values were on average within 3% of those of PySCF with all electrons. In another, whose spin lies in a p orbital of O, r²SCAN's isotropic part there was 50% too large, and HSE06's 4%. At a Zn with spin in its d shell, the core's term that is left out can exceed the isotropic coupling. In six defects' cells in r²SCAN, four k-points moved the largest isotropic coupling by at most 3%, though in three the gap closed, so a larger cell, which wasn't tried, might not hold the electron so. LAK's and HSE06's values are at r²SCAN's structure, and would differ at their own. No second code has repeated a film.", "lab_check": "Against the largest principal values at ten nuclei, of interstitial Zn in ZnSe, H in CaF₂, muonium in MgO and the radicals ZnH, GaO and InO, HSE06's median miss was 5%, with eight within 30%, which passes our bars of 15% and three quarters. r²SCAN's was 5%, and LAK's 6%. But the only Ga and In among them, in GaO and InO, were 46 and 68% too small in HSE06, 30 and 44% in r²SCAN, and 10 and 12% in LAK. We found no measured coupling of a vacancy, or in a film.", "series": "Hyperfine couplings: oxygen vacancies in amorphous Ga–Zn oxide (Ga:Zn = 2:1)", "cell": {"name": "cell 5, site 164, from a later search", "atoms_with_no_defect": "Ga48 Zn24 O96", "side_Å": 12.79, "film's_density_g/cm³": 5.08}, "charge": "+1", "metals_about_the_vacant_site_in_the_perfect_film": "Ga2Zn", "atoms_within_4_Å_of_the_defect_or_described_below,_by_their_numbers_in_this_cell,_xyz_in_Å": "the vacant site: 0.00 0.00 0.00; Ga 15: -0.65 1.32 -0.67; Zn 70: -1.35 -1.32 0.70; O 127: 0.41 -2.22 0.70; Ga 21: 1.92 -1.21 1.04; O 150: 2.28 0.58 1.12; O 85: 0.44 2.75 -0.24; O 93: -2.59 -0.68 -0.94; Zn 52: 1.14 2.15 1.50; O 72: -0.12 -1.64 -2.37; O 130: -0.99 1.12 -2.48; O 125: -2.29 1.96 0.00; O 136: -2.44 -0.05 1.89; Ga 46: -1.63 -0.62 -2.55; O 117: 0.14 1.10 3.00; Zn 57: 0.17 -3.19 -1.15; Ga 44: -3.46 0.50 0.31; O 116: 3.13 -1.80 -0.23; Ga 42: -1.72 1.16 3.11; O 110: 3.09 1.52 -1.76; Zn 60: 3.73 -0.27 -1.30; O 144: 2.35 -1.27 2.92; O 157: -2.78 -2.65 0.98; Ga 43: -0.27 4.41 -0.70; Zn 67: -0.66 2.75 -3.39", "electrons": "one more than O²⁻, OH⁻, H⁻ and H₂ need", "spin's_spread": {"r²SCAN": 0.031, "LAK": 0.031, "HSE06": 0.028}, "atom_with_the_most_spin_in_its_sphere": {"r²SCAN": "Ga 15", "LAK": "Ga 15", "HSE06": "Ga 15"}, "nuclei,_which_are_any_H_and_the_atoms_with_the_most_spin_or_contact_density": [{"nucleus": "⁶⁹Ga of atom 15", "neighbours": "O at 1.84, 1.85 and 1.88 Å; nearest metal Ga at 2.88 Å", "from_the_defect_Å": 1.62, "in_the_perfect_film": "O at 1.81, 1.82, 1.83 and 1.87 Å; nearest metal Zn at 2.93 Å", "moved_from_there_Å": 0.21, "spin_in_s,_p_and_d": {"r²SCAN": "0.128 0.126 0.005", "LAK": "0.132 0.125 0.003", "HSE06": "0.132 0.129 0.007"}, "isotropic_coupling_MHz": {"r²SCAN": 2485, "LAK": 2584, "HSE06": 2528}, "principal_values_MHz": {"r²SCAN": [2405, 2407, 2643], "LAK": [2500, 2502, 2750], "HSE06": [2445, 2447, 2692]}}, {"nucleus": "¹⁷O of atom 85", "neighbours_(and_how_many_O_each_metal_has)": "Ga at 1.84 Å (3 O), Ga at 1.86 Å (4 O), Zn at 1.97 Å (4 O)", "from_the_defect_Å": 2.79, "in_the_perfect_film": "Ga at 1.81 Å (4 O), Ga at 1.86 Å (4 O), Zn at 1.99 Å (5 O)", "moved_from_there_Å": 0.13, "spin_in_s,_p_and_d": {"r²SCAN": "0.007 0.042 0.000", "LAK": "0.007 0.045 0.000", "HSE06": "0.007 0.042 0.000"}, "isotropic_coupling_MHz": {"r²SCAN": -60.7, "LAK": -61.6, "HSE06": -60.1}, "principal_values_MHz": {"r²SCAN": [-51.5, -52.0, -78.7], "LAK": [-52.8, -53.1, -79.0], "HSE06": [-50.7, -51.5, -78.2]}}, {"nucleus": "¹⁷O of atom 130", "neighbours_(and_how_many_O_each_metal_has)": "Ga at 1.85 Å (3 O), Ga at 1.86 Å (4 O), Zn at 1.90 Å (4 O)", "from_the_defect_Å": 2.89, "in_the_perfect_film": "Ga at 1.83 Å (4 O), Ga at 1.86 Å (4 O), Zn at 1.89 Å (4 O)", "moved_from_there_Å": 0.06, "spin_in_s,_p_and_d": {"r²SCAN": "0.005 0.042 0.000", "LAK": "0.005 0.045 0.000", "HSE06": "0.005 0.042 0.000"}, "isotropic_coupling_MHz": {"r²SCAN": -43.3, "LAK": -44.5, "HSE06": -42.0}, "principal_values_MHz": {"r²SCAN": [-34.1, -34.5, -61.4], "LAK": [-35.6, -35.7, -62.3], "HSE06": [-32.7, -33.2, -60.2]}}, {"nucleus": "⁶⁷Zn of atom 70", "neighbours": "O at 1.98, 1.98, 2.06 and 2.15 Å; nearest metal Ga at 2.82 Å", "from_the_defect_Å": 2.01, "in_the_perfect_film": "O at 1.93, 1.95, 2.11, 2.15 and 2.28 Å; nearest metal Ga at 2.84 Å", "moved_from_there_Å": 0.23, "spin_in_s,_p_and_d": {"r²SCAN": "0.009 0.008 0.012", "LAK": "0.008 0.007 0.013", "HSE06": "0.010 0.010 0.010"}, "isotropic_coupling_MHz": {"r²SCAN": 41.9, "LAK": 34.5, "HSE06": 43.2}, "principal_values_MHz": {"r²SCAN": [37.2, 40.4, 48.1], "LAK": [29.5, 32.8, 41.0], "HSE06": [38.7, 41.4, 49.5]}}, {"nucleus": "⁶⁹Ga of atom 43", "neighbours": "O at 1.83, 1.84, 1.86 and 1.88 Å; nearest metal Zn at 3.03 Å", "from_the_defect_Å": 4.47, "in_the_perfect_film": "O at 1.83, 1.85, 1.86 and 1.88 Å; nearest metal Zn at 3.00 Å", "moved_from_there_Å": 0.14, "spin_in_s,_p_and_d": {"r²SCAN": "0.005 0.003 0.001", "LAK": "0.004 0.004 0.001", "HSE06": "0.004 0.004 0.001"}, "isotropic_coupling_MHz": {"r²SCAN": 95, "LAK": 86, "HSE06": 80}, "principal_values_MHz": {"r²SCAN": [92, 92, 101], "LAK": [83, 83, 93], "HSE06": [77, 77, 86]}}, {"nucleus": "⁶⁷Zn of atom 67", "neighbours": "O at 1.90, 1.97, 1.98 and 2.01 Å; nearest metal Ga at 3.07 Å", "from_the_defect_Å": 4.41, "in_the_perfect_film": "O at 1.89, 1.94, 1.97 and 2.03 Å; nearest metal Ga at 2.93 Å", "moved_from_there_Å": 0.05, "spin_in_s,_p_and_d": {"r²SCAN": "0.003 0.002 0.001", "LAK": "0.003 0.002 0.001", "HSE06": "0.003 0.002 0.000"}, "isotropic_coupling_MHz": {"r²SCAN": 14.1, "LAK": 12.6, "HSE06": 12.0}, "principal_values_MHz": {"r²SCAN": [13.5, 13.8, 15.0], "LAK": [12.0, 12.3, 13.6], "HSE06": [11.4, 11.7, 12.8]}}], "ESR_pattern's_standard_deviation_mT": {"whole": {"r²SCAN": 99.4, "LAK": 103.4, "HSE06": 101.1}, "without_the_nucleus_that_adds_most": {"r²SCAN": 4.3, "LAK": 3.9, "HSE06": 3.6}}, "run_times": ["r²SCAN single point with spin, and hyperfine couplings, in VASP (167 atoms): 1,301 s on 16 vCPUs (Intel Xeon).", "LAK single point with spin, and hyperfine couplings, in VASP (167 atoms): 3,364 s on 16 vCPUs (AMD EPYC).", "HSE06 single point with spin, and hyperfine couplings, in VASP (167 atoms): 3,792 s on 32 vCPUs (AMD EPYC)."]}